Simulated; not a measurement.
{"material": "amorphous Si₃₄Ge₈Se₅₈", "nominal_atomic_percent": {"Ge": 8.0, "Se": 58.0, "Si": 34.0}, "how_its_cells_were_made": "A learned potential (a NEP) cooled 6 melts of about 100 atoms (starting temperature 1200 K) at 0.7 K/ps, under 0.3 GPa, and another, PET-MAD, annealed them. VASP, in r²SCAN+rVV10 without spin, then relaxed each glass's atoms and volume at 0 K. The melts were cooled under a load, which was chosen to bring six trial glasses near their measured densities. So fast a quench leaves more disorder than a real glass has, and the composition may really crystallise or unmix.", "cell": "Number 2 of 6. One cell's values scatter about the glass's.", "atoms_in_the_cell": {"Ge": 8, "Se": 58, "Si": 34}, "structure": {"method": "A learned potential's quench, last relaxed in r²SCAN+rVV10 by our DFT code.", "cubic_cell_side_angstrom": 14.329, "positions_angstrom": {"Ge": [[3.86, 12.55, 14.13], [2.61, 5.1, 9.16], [9.73, 2.16, 8.27], [12.17, 6.91, 14.02], [13.75, 11.06, 13.42], [0.87, 8.21, 6.73], [14.26, 7.49, 10.07], [0.75, 9.84, 0.79]], "Se": [[8.01, 5.96, 9.5], [7.63, 1.92, 0.86], [7.64, 2.98, 11.47], [1.21, 10.95, 11.8], [6.57, 6.41, 5.96], [0.3, 7.4, 0.44], [7.86, 5.13, 2.63], [5.28, 5.13, 13.95], [2.43, 13.74, 9.81], [7.84, 7.59, 0.13], [13.57, 2.06, 0.38], [1.85, 9.67, 8.54], [6.24, 0.23, 9.22], [8.87, 11.59, 3.41], [1.68, 4.21, 13.65], [12.06, 1.59, 7.58], [11.39, 10.51, 9.14], [2.24, 7.28, 11.3], [9.33, 8.44, 11.12], [5.32, 13.39, 1.55], [10.48, 1.31, 12.6], [3.5, 0.77, 6.63], [10.02, 12.91, 6.63], [3.07, 4.49, 6.18], [12.56, 9.13, 12.55], [11.08, 7.12, 1.95], [11.37, 7.03, 8.14], [2.9, 5.93, 2.5], [13.8, 13.67, 5.64], [1.31, 3.07, 9.83], [6.31, 13.48, 5.58], [4.23, 2.01, 12.01], [8.61, 12.79, 11.14], [5.82, 3.1, 4.63], [1.76, 14.24, 2.85], [5.86, 3.63, 8.4], [1.97, 14.02, 13.71], [0.54, 6.04, 8.02], [6.14, 9.91, 4.29], [8.53, 1.06, 4.21], [3.41, 7.8, 5.99], [9.63, 11.01, 0.13], [0.62, 3.49, 3.5], [13.48, 13.99, 11.19], [3.83, 2.4, 1.47], [13.47, 5.55, 11.57], [8.29, 9.15, 7.51], [10.84, 3.82, 9.88], [5.22, 11.02, 7.8], [0.49, 9.88, 3.2], [5.24, 11.97, 12.3], [3.0, 11.93, 5.01], [11.47, 3.13, 3.46], [12.76, 12.58, 2.28], [10.13, 4.5, 13.93], [5.07, 7.76, 9.25], [4.44, 8.85, 0.3], [9.44, 4.07, 6.56]], "Si": [[4.64, 1.67, 8.43], [6.91, 13.54, 12.52], [10.86, 10.09, 11.32], [4.2, 8.8, 4.02], [3.91, 9.16, 7.87], [10.02, 8.66, 8.94], [3.02, 1.63, 10.09], [9.28, 6.07, 1.09], [2.71, 10.44, 3.3], [10.79, 1.01, 3.91], [13.87, 14.23, 3.46], [6.4, 6.27, 1.28], [1.27, 13.22, 11.68], [11.84, 0.62, 14.31], [2.38, 2.08, 3.22], [8.51, 13.24, 4.96], [6.24, 1.15, 11.35], [3.07, 10.54, 0.95], [4.56, 7.43, 2.16], [5.18, 11.51, 5.6], [5.38, 4.49, 6.37], [8.82, 2.66, 13.4], [11.01, 14.06, 1.94], [9.94, 5.2, 8.4], [3.67, 2.5, 5.17], [0.95, 6.17, 12.74], [10.29, 12.0, 12.5], [3.4, 4.53, 0.77], [7.28, 13.98, 0.49], [12.37, 13.08, 12.98], [9.09, 12.8, 1.48], [13.34, 2.1, 2.66], [6.99, 7.34, 8.03], [11.65, 0.13, 5.96]]}}, "density": {"method": "The volume that VASP's r²SCAN+rVV10 gave after the learned potential's quench.", "known_error": "It was about 4% under the measured density in 32 chalcogenide glasses and films.", "g_per_cm3": 3.45}, "thermal_conductivity": {"method": "Calculated by the harmonic theory of Allen and Feldman, in r²SCAN+rVV10 without spin, by our plane-wave PAW DFT code. That relaxed the cell's atoms again at its volume, to 0.003 eV/Å, and found its force constants by perturbation theory, at 300 eV and Γ. They were interpolated to 4×4×4 wavevectors, with the long-ranged forces of the Born charges. A mode's diffusivity sums its couplings to the others by the heat flux, and we gave that sum's delta function a Gaussian's standard deviation of 0.52 meV, which is four spacings of the lower half of the modes. The modes have Bose–Einstein statistics, and the structure is frozen at every temperature. Anharmonicity, the long free paths of sound waves, any electrons' heat and a film's interfaces are left out.", "known_error": "It usually reads low, and it failed its check on changes. For about 35 chalcogenide glasses and films at room temperature, it gave a median of about 0.75 of the measured value, and 0.6 to 1.15 for eight in ten. Most bulk selenides read about 0.7, as did Ge₂Sb₂Te₅, the best-measured film, while one laboratory's films and two Te-rich glasses mostly read high. It followed the changes among bulk Ge–Ga–Se glasses, but among like tellurides it did worse than assuming none. Other temperatures are unchecked, and many such glasses soften or crystallise below 600 K.", "at_300_k_w_per_m_k": 0.166, "along_x_y_and_z_at_300_k_w_per_m_k": [0.199, 0.163, 0.137], "by_temperature_w_per_m_k": {"100 K": 0.137, "150 K": 0.151, "200 K": 0.159, "250 K": 0.163, "300 K": 0.166, "400 K": 0.17, "500 K": 0.171, "600 K": 0.172}}, "dielectric_response": {"method": "Perturbation theory in r²SCAN+rVV10 by our DFT code, on one shifted k-point, with the ions' part from the harmonic modes at Γ. One soft mode can dominate that part in a cell.", "known_error": "These weren't checked against measurements, and defect levels in a quenched cell's gap can inflate them. In 99 chalcogenide cells the electronic constant was a median 6% above that of a method in VASP, and the static one 9%.", "electronic_dielectric_constant": 5.72, "static_dielectric_constant": 8.19, "mean_born_charges_e": {"Ge": 1.76, "Se": -1.31, "Si": 1.82}}, "run_times": ["r²SCAN+rVV10 relaxation, perturbation theory with a field and Allen–Feldman sums in our DFT code (100 atoms): 809 s on 16 vCPUs (AMD EPYC)."]}